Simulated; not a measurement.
{"formula": "YSeCl", "space_group": "Pmmn", "property": "spin–orbit splittings at the band edges", "method": {"name": "r²SCAN with spin–orbit coupling", "program": "dft", "known_error": "In our tests on 11 semiconductors with no atom heavier than tellurium, r²SCAN's split-off energies were typically 5% under the measured ones (in Carrier and Wei, arXiv:cond-mat/0403409), while its gaps are usually too narrow, and its spin splittings have had only one test against measurement (Sakano et al., arXiv:1205.3005)."}, "notes": ["The bands, and so the gap, were made self-consistent with spin–orbit coupling, with no atom moved.", "The crystal has an inversion, which with time reversal keeps every level twofold, so no band's spins are split.", "Coordinates of k are in the reciprocal axes of the conventional cell.", "The remaining notes are on the crystal's structure and ground state.", "The gap in r²SCAN+rVV10 is typically 20 to 30% too narrow, by our tests."], "caution": "The crystal's structure or ground state is in some doubt; see the notes after the results.", "structure": {"origin_choice": 2, "cell": {"a": 4.042, "b": 5.61, "c": 7.55}, "sites": [["Y", "2a", 0.25, 0.25, 0.1571], ["Se", "2b", 0.25, 0.75, 0.1121], ["Cl", "2b", 0.25, 0.75, 0.6137]], "relaxed_in": "r²SCAN+rVV10", "starting_structure": "a calculated one, made by putting other elements into a structure from the Materials Project or the Crystallography Open Database and relaxing it with the learned potential PET-OMat"}, "values": {"r²SCAN_gap_without_the_coupling_eV": 2.69, "r²SCAN_gap_with_the_coupling_eV": 2.62, "valence_top_at": "zone-boundary point k = (0, 0, 0.5)", "conduction_bottom_at": "near k = (0.44, 0.06, 0)", "valence_spin_splitting_meV": 0, "valence_spin_splitting_coefficient_α_eV_Å": 0, "conduction_spin_splitting_meV": 0, "conduction_spin_splitting_coefficient_α_eV_Å": 0}, "ground_state": {"method": "r²SCAN+rVV10", "program": "dft", "energy_above_hull_meV_per_atom": 11, "magnetic_order": "none"}, "notes_on_the_results": {"notes": ["Without the coupling, neither edge is a threefold level that lies clear of the other bands, so no split-off energy is given.", "The remaining notes are on the crystal's structure and ground state.", "Learned potentials relaxed some other structures of this formula and put them higher, and DFT didn't calculate them, so one may still be lower."]}, "run_times": {"this_property": ["r²SCAN single point, 2 runs (6 atoms): 4 s (48 k-points) and 15 s (210 k-points) on 4 vCPUs.", "r²SCAN single point with band energies, 3 runs (6 atoms, 48 k-points): from 8 s (bands at 19 k-points) to 12 s (bands at 89 k-points) on 4 vCPUs (Intel Xeon), summing to 28 s.", "r²SCAN+SOC single point with band energies (6 atoms, 48 k-points, with a search for the band edges over many further k-points): 7 s on 16 vCPUs (Intel Xeon).", "Together these used 5.0 vCPU-minutes."]}}